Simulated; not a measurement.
{"formula": "YIrSi", "space_group": "P2_1/c", "property": "Mössbauer parameters", "of": {"nucleus": "193Ir"}, "method": {"name": "r²SCAN", "program": "dft", "known_error": "These runs use's own PAW data, which differ from the ground state's."}, "notes": ["Spin–orbit coupling is left out, which can move the gradients at and beside Ir. In our tests it moved some heavy elements' by next to nothing, and Bi's in Bi₂Se₃ by over half."], "caution": "The crystal's structure or ground state is in some doubt; see the notes after the results.", "structure": {"cell": {"a": 5.771, "b": 5.549, "c": 7.673, "beta": 114.4}, "sites": [["Y", "4e", 0.2037, 0.1307, 0.3811], ["Ir", "4e", 0.3808, 0.6007, 0.2968], ["Si", "4e", 0.2314, 0.6289, 0.5401]], "relaxed_in": "r²SCAN", "starting_structure": "a calculated one from the Alexandria database"}, "values": {"sites": {"Ir": {"isomer_shift_mm_per_s": 0.61, "quadrupole_splitting_mm_per_s": 2.12, "Vzz_1e21_V_per_m2": 13.0, "asymmetry": 0.58, "Vzz_axis": "at 64° to its shortest bond (to Si)"}}}, "ground_state": {"method": "r²SCAN", "program": "dft", "energy_above_hull_meV_per_atom": 23, "magnetic_order": "none"}, "notes_on_the_results": {"notes": ["The parameters are for atoms at rest. Velocities are for the γ ray of 73 keV. The splitting has the sign of eQVzz, for the ground level's tabulated quadrupole moment Q of +751 mb (Stone, IAEA, INDC(NDS)-0833, 2021).", "By Löwdin's projections in the DFT code, Ir's d orbitals hold 8.11 electrons, and dxy + dx²−y² − (dxz + dyz)/2 − dz² is −0.18, with z along the axis of Vzz. These counts move charge from anions to cations, so they compare only between sites with like neighbours, and to about 0.03 electron. A positive imbalance makes Vzz more positive, but uneven p orbitals, which aren't counted, often outweigh it.", "The isomer shift is against Ir metal, from the density at the nucleus by a straight line that is fitted to the measured shifts of 7 sites. So few sites make the known error itself unsure, and five of them are complex ions, which we calculated in salts of our own choice.", "The remaining notes are on the crystal's structure and ground state.", "The crystal lies 23 meV per atom above another structure of this formula, one from the Materials Project in space group Pnma."]}, "run_times": {"this_property": ["r²SCAN single point with electric field gradients (12 atoms, 864 k-points): 3.4 min on 4 vCPUs (Intel Xeon).", "r²SCAN single point with electric field gradients on a coarser k-mesh as a check (12 atoms, 420 k-points): 88 s on 4 vCPUs (Intel Xeon).", "r²SCAN single point (12 atoms, 420 k-points): 14 s on 16 vCPUs (Intel Xeon).", "Together these used 23 vCPU-minutes."]}}